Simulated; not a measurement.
{"formula": "CaMgVO4F", "space_group": "C2/c", "property": "lattice thermal conductivity", "of": {"temperature_K": 600}, "method": {"name": "the phonons' Boltzmann equation by relaxation times, with three-phonon and isotope scattering, and wave-like tunnelling between branches, on forces from r²SCAN", "program": "The DFT code and phono3py 4.13, with our own scripts for the force constants", "known_error": "In our tests near 300 K, some in PBEsol, crystals that were too anharmonic for this method or had imaginary modes came out at 0.3 to 4 times the measured value."}, "notes": ["The crystal is taken as perfectly ordered, and any mixing of its elements on one kind of site, as in a solid solution, would usually lower the conductivity, and greatly if their masses differ widely.", "An element's sites are numbered in the order in which the structure lists them.", "Wavevectors q are in the reciprocal axes of the conventional cell.", "The remaining notes are on the crystal's structure and ground state.", "In our tests on thirteen oxides of pentavalent V, the gap in r²SCAN was from 13% narrower than the measured one to 30% wider, and more often wider."], "caution": "Some of these results are doubtful; see the notes after them.", "values": {"conductivity_W_per_m_K": null}, "structure": {"cell": {"a": 6.757, "b": 8.973, "c": 7.105, "beta": 113.65}, "sites": [["Ca", "4e", 0, 0.331, 0.25], ["Mg", "4a", 0, 0, 0], ["V", "4e", 0, 0.6793, 0.25], ["O", "8f", 0.115, 0.2136, 0.6196], ["O", "8f", 0.1809, 0.4389, 0.9194], ["F", "4e", 0, 0.0807, 0.25]], "relaxed_in": "r²SCAN", "starting_structure": "a calculated one from the Open Quantum Materials Database"}, "ground_state": {"method": "r²SCAN", "program": "dft", "energy_above_hull_meV_per_atom": 0, "magnetic_order": "none"}, "notes_on_the_results": {"notes": ["The conductivity isn't settled, since the fitted force constants give imaginary phonons, among them a long sound wave of 8i cm⁻¹ at q = (0, 1/6, 0) (in the Brillouin zone of C2/c), moving the atoms mostly along c, with 31% of its kinetic energy on O (16% on O2 and 15% on O1), 29% on Ca, 21% on V and 10% on Mg, which may be the fit's error or a real instability.", "With the imaginary modes simply left out, phono3py gives 1.9 W/(m K) at 600 K, as a mean over directions, with principal values from 1.7 to 2.0. That is by relaxation times and tunnelling, and without four-phonon scattering. It may be far off, and counts as no value. In our test in DFT, five real crystals with modes of up to 110i cm⁻¹ came out at 0.3 to 1.9 times their measured conductivities.", "A separate calculation of its harmonic spectrum, by frozen waves, found no imaginary mode at its own wavevectors."]}, "run_times": {"this_property": ["Drawing of randomly displaced supercells: 2 s on 4 vCPUs (Intel Xeon).", "r²SCAN single point, 72 runs: from 7 s (64 atoms, 6 k-points) to 17 s (80 atoms, 9 k-points) on 16 vCPUs, summing to 13 min.", "r²SCAN single point, 18 runs: from 12 s (48 atoms, 6 k-points) to 22 s (48 atoms, 2×2×2 k-mesh) on 4 vCPUs (AMD EPYC), summing to 5.5 min.", "r²SCAN DFPT permittivity and Born charges with their ground state (16 atoms, 48 k-points, further k-points of its own for the field's response): 12 s on 16 vCPUs (AMD EPYC).", "phono3py, harmonic phonons, after a fit of force constants to given forces (16 atoms, 490 q-points): 73 s on 16 vCPUs (Intel Xeon).", "phono3py, phonon Boltzmann transport by relaxation times with three-phonon scattering, after a fit of force constants to given forces (16 atoms, 490 q-points): 4.7 min on 16 vCPUs (AMD EPYC).", "Together these used 5.5 vCPU-hours."]}}